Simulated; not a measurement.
{"formula": "Zr5IrCu4", "space_group": "P4/mmm", "property": "a calculation that gave no result", "of": {"calculation": "magnetocrystalline anisotropy", "settings": {"functional": "r2SCAN", "self-consistent": false}}, "method": {"name": "magnetocrystalline anisotropy, for the crystal as relaxed in r²SCAN", "program": "dft"}, "notes": ["The remaining notes are on the crystal's structure and ground state.", "r²SCAN can give a metal moments that are too large, or that the real one lacks, and can choose the wrong order."], "caution": "The crystal's structure or ground state is in some doubt; see the notes after the results.", "structure": {"cell": {"a": 3.293, "c": 16.089}, "sites": [["Zr", "1a", 0, 0, 0], ["Zr", "2g", 0, 0, 0.2004], ["Zr", "2g", 0, 0, 0.3996], ["Ir", "1d", 0.5, 0.5, 0.5], ["Cu", "2h", 0.5, 0.5, 0.0993], ["Cu", "2h", 0.5, 0.5, 0.3002]], "relaxed_in": "r²SCAN", "starting_structure": "a calculated one from the Alexandria database"}, "ground_state": {"method": "r²SCAN", "program": "dft", "energy_above_hull_meV_per_atom": 80, "magnetic_order": "antiferromagnetic", "kind_of_order_is_decided_in_this_method": false}, "notes_on_the_results": {"notes": ["The anisotropy is not settled, since the spins' response to spin–orbit coupling could not be solved.", "The remaining notes are on the crystal's structure and ground state.", "The magnetic order is undecided, since the lowest states are too close to rank with confidence."]}, "run_times": {"this_calculation": ["r²SCAN single point with force-theorem magnetic anisotropy, stopped by an error (20 atoms, 162 k-points, spin-polarised): 58 s on 16 vCPUs (AMD EPYC)."]}}